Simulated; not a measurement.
{"material": "amorphous Sb₁₆Te₄₄Se₄₀", "family": "selector and phase-change alloys", "design": {"base": "Te", "second": "Sb", "second_percent": 16, "third": "Se", "third_percent": 40, "fourth": null, "fourth_percent": 0}, "nominal_atomic_percent": {"Sb": 16.0, "Se": 40.0, "Te": 44.0}, "method": "One cell of this glass, which learned potentials quenched from the melt and DFT then relaxed. One cell's values scatter about the glass's. The melts were cooled under a load, which was chosen to bring six trial glasses near their measured densities. So fast a quench leaves more disorder than a real glass has, and the composition may really crystallise or unmix. VASP then calculated the cells in r²SCAN+rVV10 at one k-point, without spin. A cell counts as relaxed if no force is over 0.15 eV/Å. A learned potential proposes how the ions follow a strain or a field, and directions in which it slides are pinned. That can leave one cell's modulus a fifth too high. The moduli are Voigt's averages, an upper bound. Neighbours are counted within 0.4 Å of the sum of their covalent radii but not across four-membered rings, and their means are over the atoms. The mean bond length averages each kind of bond's median. The formation energy is from the elements' crystals and molecules, whose runs had their own cutoff and k-meshes, with no correction. The electrons' responses are plain r²SCAN's. The spectrum is of independent electrons on a finer mesh, with the empty bands raised by HSE06's shift. Tauc's line is fitted where α is 100,000 to 400,000 per cm. The index is at 1550 nm, from that spectrum alone. The index leaves out the defects' absorption, below the Tauc gap or under 0.25 eV in r²SCAN. A nearly gapless cell's index can be a fifth from the others'.", "check_against_measurements": {"summary": "Against measurements on chalcogenide films and glasses, this method's mean error, and its root-mean-square error in a change, were: density 3% low and 4% (32 cases, and 1 with no value); Young's modulus 14% low and 20% (32 cases); index 7% high and 11% (18 cases); dielectric constant κ 4% high and 24% (8 cases, and 2 with no value); Tauc gap 22% low and 29% (27 cases). Over amorphous materials of all sorts, they were 1% high and 2% for 50 bond lengths, and 1% high and 13% for 53 coordination numbers. Between like materials the Tauc gap did no better than predicting no change. There were too few cases to judge dielectric constant κ. No formation energy or thermal conductivity was compared.", "properties": {"density": {"bar": "met", "least_change_taken_as_resolved": "10%"}, "Young's modulus": {"bar": "missed, with an error in a change of 20%, against a bar of 13% and 44% for predicting no change", "least_change_taken_as_resolved": "22%"}, "refractive index": {"bar": "missed, with an error in a change of 11%, against a bar of 3.5% and 22% for predicting no change", "least_change_taken_as_resolved": "13%"}, "mean bond length": {"bar": "missed, with an error in a change of 2.7% among films, against a bar of 2% and 22% for predicting no change", "least_change_taken_as_resolved": "4%"}, "mean coordination number": {"bar": "missed, with an error in a change of 13% (15% among films), against a bar of 10% and 69% for predicting no change", "least_change_taken_as_resolved": "17%"}}, "failed": {"Tauc gap, between like materials": "an error in a change of 29%, against a bar of 9% and 24% for predicting no change"}}, "atoms_in_the_cell": {"Sb": 16, "Se": 40, "Te": 44}, "density_g_per_cm3": 5.351, "youngs_modulus_gpa": 19.135, "mean_coordination": 2.34, "mean_bond_length_angstrom": 2.693, "formation_energy_ev_per_atom": 0.001, "bulk_modulus_gpa": 16.606, "shear_modulus_gpa": 7.315, "failures": [], "structure_from_the_learned_potential": {"cubic_cell_side_angstrom": 14.822, "positions_angstrom": {"Sb": [[8.335, 11.239, 3.873], [8.056, 7.798, 5.083], [10.692, 7.603, 9.022], [6.366, 8.215, 12.852], [4.512, 2.862, 9.724], [3.736, 11.806, 12.337], [14.82, 4.277, 1.858], [1.325, 0.888, 14.066], [3.625, 9.567, 0.729], [11.25, 13.107, 3.995], [3.695, 4.941, 1.776], [9.826, 10.218, 12.288], [10.294, 1.729, 5.999], [7.201, 6.584, 8.805], [1.556, 7.052, 4.184], [9.676, 8.812, 0.91]], "Se": [[3.461, 4.371, 7.87], [14.798, 1.057, 2.021], [3.167, 9.272, 12.981], [8.413, 8.884, 9.291], [11.773, 10.037, 10.534], [0.18, 3.229, 10.863], [1.276, 7.63, 7.767], [9.433, 5.847, 7.481], [2.033, 3.781, 3.441], [2.992, 2.874, 14.129], [8.317, 0.02, 5.896], [11.633, 14.025, 0.38], [4.073, 12.17, 0.367], [11.559, 0.861, 3.851], [13.132, 4.206, 3.803], [11.866, 8.972, 7.117], [6.201, 8.96, 0.54], [6.975, 3.386, 9.013], [1.529, 9.704, 4.174], [11.361, 10.336, 14.361], [6.048, 5.87, 14.082], [0.865, 1.195, 7.665], [6.243, 4.557, 12.18], [1.894, 0.71, 11.373], [4.455, 0.589, 8.544], [4.568, 7.572, 10.017], [13.952, 2.236, 13.478], [11.527, 7.026, 1.418], [9.003, 7.777, 12.931], [13.942, 13.41, 12.891], [12.075, 14.364, 7.516], [6.003, 6.941, 6.495], [4.056, 7.005, 3.438], [6.392, 9.515, 3.892], [0.066, 4.292, 7.051], [10.338, 9.644, 3.421], [0.445, 6.926, 1.842], [8.651, 3.401, 4.806], [8.708, 10.613, 6.44], [11.288, 2.594, 10.15]], "Te": [[6.609, 11.385, 12.018], [3.577, 8.606, 8.004], [2.782, 11.16, 9.44], [7.29, 11.865, 0.278], [1.82, 5.183, 10.967], [0.322, 7.87, 10.279], [5.759, 3.161, 2.546], [5.298, 1.261, 14.426], [7.925, 0.21, 3.224], [6.471, 12.473, 9.343], [12.503, 7.091, 5.43], [11.94, 5.81, 13.986], [8.282, 1.07, 8.953], [9.757, 3.797, 14.152], [1.157, 13.56, 7.824], [3.648, 1.037, 2.929], [13.819, 10.075, 3.934], [0.617, 11.296, 13.037], [8.772, 4.257, 11.655], [3.094, 12.834, 5.922], [11.035, 0.817, 12.039], [5.135, 0.189, 11.859], [4.425, 1.042, 5.98], [12.642, 1.518, 0.801], [4.897, 3.783, 5.838], [6.24, 11.053, 6.988], [13.082, 12.323, 1.989], [14.487, 14.498, 10.607], [13.055, 12.382, 6.016], [1.429, 5.966, 13.631], [14.213, 7.798, 13.272], [5.563, 13.731, 3.136], [12.72, 4.569, 10.954], [0.021, 10.651, 9.752], [9.997, 13.272, 8.572], [12.436, 5.07, 7.314], [7.722, 6.327, 2.614], [14.327, 2.318, 5.521], [7.954, 14.599, 14.804], [1.415, 12.06, 0.839], [1.675, 13.651, 3.732], [11.447, 12.868, 10.922], [9.993, 4.871, 3.141], [8.088, 0.411, 11.75]]}}, "structure_relaxed_by_dft": {"cubic_cell_side_angstrom": 14.929, "positions_angstrom": {"Sb": [[8.302, 11.389, 4.096], [8.011, 7.907, 5.126], [10.76, 7.565, 9.162], [6.188, 8.213, 12.882], [4.173, 2.538, 9.63], [3.355, 12.027, 12.22], [14.758, 4.182, 2.001], [1.515, 0.749, 14.462], [3.721, 9.683, 0.498], [11.421, 13.159, 3.637], [3.495, 5.056, 1.892], [9.488, 10.052, 12.179], [11.493, 1.296, 6.167], [7.188, 6.635, 8.894], [1.379, 6.962, 4.276], [9.443, 8.796, 0.892]], "Se": [[3.405, 3.897, 7.347], [0.046, 0.866, 1.842], [3.316, 9.3, 12.862], [8.457, 8.897, 9.403], [12.031, 10.467, 10.49], [0.693, 3.046, 10.974], [1.202, 8.164, 7.618], [9.495, 5.729, 7.83], [1.955, 3.624, 3.444], [2.869, 2.962, 14.328], [9.333, 14.566, 5.596], [11.634, 14.125, 0.286], [3.826, 12.266, 0.394], [12.505, 0.596, 3.887], [13.169, 4.146, 4.013], [11.814, 8.935, 7.203], [6.322, 9.411, 0.28], [6.64, 3.42, 9.303], [1.288, 9.612, 4.129], [10.499, 10.783, 14.461], [5.569, 5.945, 14.122], [0.885, 1.061, 7.938], [5.877, 4.797, 12.122], [2.161, 14.547, 11.269], [4.343, 0.301, 8.378], [4.423, 7.484, 9.959], [14.362, 1.996, 13.431], [11.607, 7.292, 1.346], [8.864, 7.656, 13.061], [14.116, 13.278, 13.008], [12.361, 14.142, 7.557], [6.033, 6.926, 6.57], [3.935, 6.92, 3.718], [6.355, 9.68, 4.06], [0.149, 4.426, 7.287], [10.222, 9.793, 3.34], [0.432, 6.756, 1.856], [9.117, 3.549, 5.181], [8.827, 10.726, 6.616], [11.662, 2.535, 10.126]], "Te": [[6.896, 11.426, 12.276], [3.642, 8.952, 8.139], [2.875, 11.427, 9.385], [7.141, 13.235, 0.547], [2.012, 5.278, 11.019], [0.133, 8.085, 9.923], [5.674, 3.29, 2.437], [5.36, 1.901, 14.616], [8.133, 1.382, 4.088], [7.037, 12.851, 9.83], [12.49, 7.025, 5.578], [12.071, 6.024, 14.113], [8.193, 1.351, 8.981], [9.004, 4.098, 14.758], [0.838, 13.56, 7.307], [3.863, 0.74, 2.732], [13.704, 9.866, 3.616], [0.696, 11.188, 13.075], [8.407, 4.013, 12.171], [3.095, 12.849, 5.887], [11.158, 1.071, 12.207], [5.199, 0.671, 11.999], [5.756, 0.812, 6.277], [12.821, 1.435, 0.555], [5.461, 3.565, 5.995], [6.486, 11.417, 7.505], [13.095, 12.114, 1.537], [14.638, 14.175, 10.63], [13.003, 11.832, 5.574], [1.347, 6.089, 13.585], [14.081, 7.742, 13.173], [6.021, 13.884, 3.017], [13.315, 4.239, 10.978], [14.541, 10.872, 9.815], [10.061, 13.547, 8.771], [12.601, 5.106, 7.554], [7.621, 6.383, 2.729], [14.598, 2.347, 5.858], [8.286, 0.865, 0.117], [1.252, 12.179, 0.991], [1.796, 13.746, 3.619], [11.433, 13.038, 11.149], [9.97, 4.993, 3.226], [8.122, 0.849, 11.917]]}}, "run_times": ["melt and quench on a learned NEP in LAMMPS, and an anneal on PET-MAD-S 1.6, 6 runs (100 atoms): 721 to 1,204 s each on 4 vCPUs (AMD EPYC, Intel Xeon).", "r²SCAN+rVV10 relaxation in VASP, 6 runs (100 atoms): 900 to 4,680 s each on 16 vCPUs (AMD EPYC, Intel Xeon).", "a step, with no result, 4 runs: 100 to 359 s each on 16 vCPUs (AMD EPYC, Intel Xeon).", "r²SCAN+rVV10 elastic constants in VASP, 6 runs (100 atoms): 1,065 to 2,953 s each on 16 vCPUs (AMD EPYC, Intel Xeon).", "HSE06 levels in VASP, 4 runs (100 atoms): 230 to 343 s each on 16 vCPUs (AMD EPYC, Intel Xeon).", "r²SCAN optical spectrum in VASP, 4 runs (100 atoms): 676 to 1,081 s each on 16 vCPUs (AMD EPYC, Intel Xeon)."]}